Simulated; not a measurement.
{"formula": "CeRuSi3", "space_group": "I4mm", "property": "orbital make-up of the electronic states", "method": {"name": "r²SCAN, with Löwdin's projections of the states", "program": "our DFT code", "known_error": "In our tests on 61 crystals, our DFT code and VASP agreed within 0.05 eV on a centre and 1 point on a share nine times in ten, but another choice of orbitals often changes a share by 10 to 60% of itself, and typically moves a centre by 0.1 eV, or by 0.3 for an early metal's d and 0.7 for a metal's p."}, "notes": ["Our DFT code projects the states on free atoms' orbitals, made orthogonal by Löwdin's method, and our own script averages over energy, so counts and shares are approximate.", "A shell's centre is the mean energy of the middle 80% of its filled states, over all its element's atoms, and its marks are the means around their 10% and 90% points. Its count includes its share of the bonds, so a formally empty shell has one too.", "Energies are from the Fermi level, and states are counted down to −12 eV, or −17 for Ce 5d and Si 3p. A shell may have gaps between its marks, so its centre is a mean and needn't be a level. Weight in a distant band can pull a mark far out, and the centre too.", "Densities of states are of both spins, and are converged to about 5%, except beside narrow peaks and in dips. Those at the Fermi level are averaged over about 0.1 eV, so beside a steep edge they take in its tail.", "The rest of the states lies in shells that aren't named, such as most elements' outer s, or in no orbital, as between the atoms. Most metals' empty p shells aren't projected on, so their neighbours' counts and shares take in part of that weight.", "The d shell of Ce is wide enough to take in part of the neighbours' states, so its weight in the filled states and at the Fermi level can be too high.", "These states are calculated without spin–orbit coupling, which would split Ce 4f.", "The remaining notes are on the crystal's structure and ground state.", "r²SCAN leaves the 4f electron of trivalent Ce at the Fermi level, which can make an insulator a metal. A partly filled 4f shell has several states in r²SCAN, and a calculation can end in one that is up to 0.1 eV per atom above the lowest.", "r²SCAN can give a metal moments that are too large, or that the real one lacks, and can choose the wrong order."], "caution": "The crystal's structure or ground state is in some doubt; see the notes after the results.", "structure": {"cell": {"a": 4.193, "c": 9.95}, "sites": [["Ce", "2a", 0, 0, 0], ["Ru", "2a", 0, 0, 0.34], ["Si", "2a", 0, 0, 0.5752], ["Si", "4b", 0, 0.5, 0.2328]], "relaxed_in": "r²SCAN", "starting_structure": "a calculated one from the Materials Project"}, "values": {"filled_shells": {"Ce 5d": {"electrons_per_atom": 2.4, "centre_eV": -3.14, "lower_mark_eV": -8.3, "upper_mark_eV": -0.7}, "Ce 4f": {"electrons_per_atom": 1.1, "centre_eV": -0.57, "lower_mark_eV": -2.4, "upper_mark_eV": -0.1}, "Ru 4d": {"electrons_per_atom": 7.6, "centre_eV": -2.85, "lower_mark_eV": -5.3, "upper_mark_eV": -1.1}, "Si 3p": {"electrons_per_atom": 2.6, "centre_eV": -3.64, "lower_mark_eV": -8.0, "upper_mark_eV": -1.0}}, "states_at_the_fermi_level_per_eV_per_atom": 0.75, "shares_at_the_fermi_level_percent": {"Ce 4f": 60, "Si 3p": 16, "Ru 4d": 11, "Ce 5d": 6, "the rest": 7}, "states_at_the_fermi_level_per_eV_per_atom_of_its_element": {"Ce 5d": 0.24, "Ce 4f": 2.27, "Ru 4d": 0.41, "Si 3p": 0.19}}, "ground_state": {"method": "r²SCAN", "program": "our DFT code", "energy_above_hull_meV_per_atom": 0, "magnetic_order": "antiferromagnetic", "kind_of_order_is_decided_in_this_method": false}, "notes_on_the_results": {"notes": ["Within 1.5 eV of the Fermi level the density of states, per eV and atom and averaged over about 0.1 eV, is highest (3.22) at +1.10 eV. It stays above half of that from +0.88 to +1.43 eV. Within 1.5 eV of the Fermi level it is lowest (0.47) at −0.75 eV.", "The remaining notes are on the crystal's structure and ground state.", "The magnetic order is undecided, since the lowest states are too close to rank with confidence."]}, "run_times": {"this_property": ["Our DFT code, r²SCAN single point with density of states (20 atoms, 7×7×7 k-mesh, 13×13×13 k-mesh for the density of states, spin-polarised): 13 min on 16 vCPUs (AMD EPYC).", "Our DFT code, r²SCAN single point with density of states (20 atoms, 10×10×10 k-mesh, 13×13×13 k-mesh for the density of states, spin-polarised): 42 min on 32 vCPUs (Intel Xeon).", "Together these used 26 vCPU-hours."]}}